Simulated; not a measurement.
{"formula": "Ba2Pt6GaB", "space_group": "R-3m", "property": "relaxed structure and formation energy", "method": {"name": "r²SCAN", "program": "our DFT code", "known_error": "On alloys and other crystals with few anions or none in our tests, it missed measured formation enthalpies by 0.05 eV per atom and volumes by 1.5% on average. Its competing phases and elements may have used any of our builds. Put on one zero, their energies agreed within 0.13 meV per atom in nine of ten, but about one magnetic run in fifty ended in another state."}, "notes": ["A learned potential took the relaxation's first steps, and DFT finished it. No distortion of lower symmetry was looked for, except any that an order of spins or orbitals brings, so the crystal may be unstable against one.", "The values with spin–orbit coupling rest on a further run, with no atom moved. All the others leave it out. In our tests on six compounds, our DFT code and VASP differed by 0.01 eV per atom on average in the coupling's effect on the formation energy.", "The hull is built from a list of measured and predicted phases of these elements, in the same method. Most of those were relaxed by a learned potential and then loosely by DFT, which in a few left the potential's cell as it was.", "In our tests the cohesive energies of 22 transition metals missed by 0.4 eV per atom on average, and a compound carries its elements' errors in proportion.", "The states at the Fermi level are averaged over about 0.1 eV.", "Our list of phases has no other structure of this formula, so none was compared."], "values": {"formation_energy_eV_per_atom": -0.732, "energy_above_hull_meV_per_atom": 38, "cohesive_energy_eV_per_atom": 5.45, "band_gap_eV": 0.0, "states_at_fermi_level_per_eV_per_atom": 0.39, "unenhanced_sommerfeld_coefficient_mJ_per_K2_per_mol_of_atoms": 0.92, "density_g_per_cm3": 13.03, "volume_Å3_per_atom": 19.45, "magnetic_order": "none", "formation_energy_with_spin_orbit_eV_per_atom": -0.689, "band_gap_with_spin_orbit_eV": 0.0, "states_at_fermi_level_with_spin_orbit_per_eV_per_atom": 0.41, "dimensions_of_bonding": 3, "is_polar": false, "nearest_neighbours_Å": {"Pt–B": 2.16, "Pt–Ga": 2.6, "Ba–Pt": 3.22}, "neighbours": {"Ba": "12 Pt (6 at 3.22, 3 at 3.50 and 3 at 3.67 Å), 3 Ga at 3.57 Å and 3 Ba at 3.89 Å", "Pt": "1 B at 2.16 Å, 1 Ga at 2.60 Å, 4 Pt (2 at 2.74 and 2 at 2.84 Å) and 4 Ba (2 at 3.22, 1 at 3.50 and 1 at 3.67 Å) [2 more Pt at 3.25 Å]", "Ga": "6 Pt at 2.60 Å and 6 Ba at 3.57 Å [icosahedron]", "B": "6 Pt at 2.16 Å [BPt₆ octahedron, angles 82 to 98°]"}, "lowest_mixture_of_other_formulas": [{"formula": "Ba3Pt11Ga4", "space_group": "C2/m", "share_of_atoms": 0.45, "formation_energy_eV_per_atom": -0.824, "structure_is_from": "our own calculations"}, {"formula": "BaPt2B", "space_group": "Ima2", "share_of_atoms": 0.25, "formation_energy_eV_per_atom": -0.746, "structure_is_by_analogy": true}, {"formula": "BaPt4B", "space_group": "Pnma", "share_of_atoms": 0.225, "formation_energy_eV_per_atom": -0.655, "structure_is_by_analogy": true}, {"formula": "BaPt2", "space_group": "Fd-3m", "share_of_atoms": 0.075, "formation_energy_eV_per_atom": -0.863, "structure_is_from": "the Materials Project"}], "energy_above_that_mixture_meV_per_atom": 38}, "structure": {"cell": {"a": 5.983, "c": 18.816}, "sites": [["Ba", "6c", 0, 0, 0.2861], ["Pt", "18h", 0.1525, 0.8475, 0.1101], ["Ga", "3a", 0, 0, 0], ["B", "3b", 0, 0, 0.5]], "relaxed_in": "r²SCAN", "before_relaxation": {"source": "a calculated one from the Alexandria database", "space_group": "R-3m", "cell": {"a": 6.025, "c": 19.101}, "sites": [["Ba", "6c", 0, 0, 0.286], ["Pt", "18h", 0.1532, 0.8468, 0.11], ["Ga", "3a", 0, 0, 0], ["B", "3b", 0, 0, 0.5]]}}, "notes_on_the_results": {"notes": ["The formation energy is relative to bcc Ba, fcc Pt, α-Ga and α-rhombohedral B.", "No lower state came from starting with parallel spins."]}, "run_times": {"relaxation_and_ground_state": ["The learned potential PET-MAD, first guess at the structure, which DFT may not use (10 atoms): 9 s on 4 vCPUs (AMD EPYC).", "Our DFT code, r²SCAN single point, 5 runs (10 atoms): from 7 s (4×4×4 k-mesh, spin-polarised) to 24 s (675 k-points) on 4 vCPUs (AMD EPYC), summing to 81 s.", "Our DFT code, r²SCAN relaxation (10 atoms, 200 k-points, 7 steps): 9 s on 16 vCPUs (AMD EPYC).", "Our DFT code, r²SCAN single point with band energies (10 atoms, 245 k-points, bands at 162 k-points): 13 s on 16 vCPUs (AMD EPYC).", "Our DFT code, r²SCAN single point with density of states (10 atoms, 100 k-points, 800-point k-mesh for the density of states): 19 s on 4 vCPUs (AMD EPYC).", "Our DFT code, r²SCAN+SOC single point with density of states (10 atoms, 100 k-points, 800-point k-mesh for the density of states): 32 s on 16 vCPUs (AMD EPYC).", "Together these used 22 vCPU-minutes."]}}